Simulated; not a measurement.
{"formula": "Y8IrPd2", "space_group": "C2/m", "property": "relaxed structure and formation energy", "method": {"name": "r²SCAN", "program": "dft", "known_error": "On alloys and other crystals with few anions or none in our tests, it missed measured formation enthalpies by 0.05 eV per atom and volumes by 1.5% on average. Its competing phases and elements may have used any of our builds. Put on one zero, their energies agreed within 0.13 meV per atom in nine of ten, but about one magnetic run in fifty ended in another state."}, "notes": ["A learned potential took the relaxation's first steps, and DFT finished it. No distortion of lower symmetry was looked for, except any that an order of spins or orbitals brings, so the crystal may be unstable against one.", "The values with spin–orbit coupling rest on a further run, with no atom moved and the spins started along c. All the others leave it out.", "The hull is built from a list of measured and predicted phases of these elements, in the same method. Most of those were relaxed by a learned potential and then loosely by DFT, which in a few left the potential's cell as it was.", "In our tests the cohesive energies of 22 transition metals missed by 0.4 eV per atom on average, and a compound carries its elements' errors in proportion.", "The states at the Fermi level are averaged over about 0.1 eV.", "A label such as Y1 counts that element's sites, in the structure's order.", "The formation energy is relative to hcp Y (ferromagnetic in r²SCAN, unlike the real metal; the moments lower that metal by about 40 meV per Y atom), fcc Ir and fcc Pd (ferromagnetic in r²SCAN, unlike the real metal; the moments lower that metal by about 10 meV per Pd atom).", "Our list of phases has no other structure of this formula, so none was compared."], "caution": "Some of these results are doubtful; see the notes after them.", "structure": {"cell": {"a": 17.363, "b": 5.118, "c": 6.739, "beta": 105.81}, "sites": [["Y", "4i", 0.0892, 0, 0.4365], ["Y", "4i", 0.1648, 0, 0.9734], ["Y", "4i", 0.297, 0, 0.6807], ["Y", "4i", 0.4662, 0, 0.2059], ["Ir", "2a", 0, 0, 0], ["Pd", "4i", 0.3115, 0, 0.2794]], "relaxed_in": "r²SCAN", "before_relaxation": {"source": "a calculated one from the Alexandria database", "space_group": "C2/m", "cell": {"a": 17.432, "b": 5.099, "c": 6.77, "beta": 105.72}, "sites": [["Y", "4i", 0.0894, 0, 0.4382], ["Y", "4i", 0.1645, 0, 0.9737], ["Y", "4i", 0.2969, 0, 0.6802], ["Y", "4i", 0.4671, 0, 0.2072], ["Ir", "2a", 0, 0, 0], ["Pd", "4i", 0.3121, 0, 0.278]]}}, "values": {"formation_energy_eV_per_atom": -0.512, "energy_above_hull_meV_per_atom": 54, "cohesive_energy_eV_per_atom": 4.9, "band_gap_eV": 0.0, "states_at_fermi_level_per_eV_per_atom": 0.88, "unenhanced_sommerfeld_coefficient_mJ_per_K2_per_mol_of_atoms": 2.07, "density_g_per_cm3": 6.43, "volume_Å3_per_atom": 26.19, "magnetic_order": "ferromagnetic", "kind_of_order_is_decided_in_this_method": true, "net_moment_μB_per_formula_unit": 0.49, "formation_energy_with_spin_orbit_eV_per_atom": -0.509, "band_gap_with_spin_orbit_eV": 0.0, "states_at_fermi_level_with_spin_orbit_per_eV_per_atom": 0.87, "dimensions_of_bonding": 3, "is_polar": false, "nearest_neighbours_Å": {"Y–Pd": 2.78, "Y–Ir": 2.92}, "neighbours": {"Y1": "1 Ir at 2.93 Å, 2 Pd at 3.37 Å and 8 Y at 3.42 to 3.70 Å", "Y2": "3 Pd (1 at 2.81 and 2 at 3.16 Å), 1 Ir at 2.92 Å and 7 Y at 3.40 to 3.70 Å", "Y3": "3 Pd (1 at 2.78 and 2 at 3.23 Å) and 8 Y at 3.40 to 3.60 Å", "Y4": "1 Pd at 2.86 Å, 2 Ir at 3.04 Å and 5 Y (1 at 3.30 and 4 at 3.42 Å)", "Ir": "8 Y (2 at 2.92, 2 at 2.93 and 4 at 3.04 Å) [cube]", "Pd": "9 Y at 2.78 to 3.37 Å"}, "lowest_mixture_of_other_formulas": [{"formula": "Y3Pd", "space_group": "Pnma", "share_of_atoms": 0.636, "formation_energy_eV_per_atom": -0.481, "structure_is_from": "the Materials Project"}, {"formula": "Y5Ir2", "space_group": "C2/c", "share_of_atoms": 0.318, "formation_energy_eV_per_atom": -0.685, "structure_is_from": "the Materials Project"}, {"formula": "YPd", "space_group": "Cmcm", "share_of_atoms": 0.045, "formation_energy_eV_per_atom": -0.921, "structure_is_from": "the Materials Project"}], "energy_above_that_mixture_meV_per_atom": 54}, "notes_on_the_results": {"notes": ["DFT often gives a metal weak moments that the real one lacks, so this one's may not be real."]}, "run_times": {"relaxation_and_ground_state": ["The learned potential PET-MAD, first guess at the structure, which DFT may not use (11 atoms): 15 s on 4 vCPUs (AMD EPYC).", "r²SCAN single point (11 atoms, 36 k-points, spin-polarised): 23 s on 4 vCPUs (AMD EPYC).", "r²SCAN single point, 13 runs (11 atoms): from 8 s (200 k-points, light settings) to 46 s (360 k-points, spin-polarised) on 16 vCPUs (AMD EPYC), summing to 4.9 min.", "r²SCAN relaxation (11 atoms, 144 k-points, spin-polarised, 6 steps): 39 s on 16 vCPUs (AMD EPYC).", "r²SCAN single point with band energies (11 atoms, 360 k-points, bands at 233 k-points, spin-polarised): 58 s on 16 vCPUs (AMD EPYC).", "r²SCAN single point with density of states (11 atoms, 72 k-points, 576-point k-mesh for the density of states, spin-polarised): 25 s on 16 vCPUs (AMD EPYC).", "r²SCAN+SOC single point with density of states (11 atoms, 72 k-points, 576-point k-mesh for the density of states): 90 s on 16 vCPUs (AMD EPYC).", "Together these used 2.3 vCPU-hours."]}}